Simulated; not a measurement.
{"formula": "Rb2W3O9(TeO3)", "space_group": "P31c", "property": "pair of antisites", "of": {"defect": "Te and W on each other's sites", "charge": 0}, "method": {"name": "r²SCAN supercell, relaxed in a fixed cell", "program": "dft", "known_error": "It wasn't checked against measurement; in our tests larger cells changed it by up to 0.52 eV, and may change it by more where the two atoms aren't neighbours or leave their sites."}, "notes": ["Two nearby atoms of unlike elements, from among Rb, Te and W, were exchanged in a supercell of 108 atoms that repeats every 12.7 Å, and all atoms were relaxed in the fixed cell.", "Only the neutral defect was calculated, though in a crystal with a gap a charged one may cost less.", "An element's sites are numbered in the order in which the structure lists them.", "The values leave out spin–orbit coupling.", "The remaining notes are on the crystal's structure and ground state.", "In a wide-gap oxide of Ti, V, Nb, Ta, Mo or W, the gap in r²SCAN is typically 0 to 15% below the measured edge of absorption, by our tests.", "With spin–orbit coupling a gap in r²SCAN is usually too narrow, so it needn't be nearer the real one than the gap without."], "caution": "The crystal's structure or ground state is in some doubt; see the notes after the results.", "values": {"energy_to_exchange_two_nearby_atoms_eV": 1.71}, "structure": {"cell": {"a": 7.315, "c": 12.216}, "sites": [["Rb", "2b", "1/3", "2/3", 0], ["Rb", "2b", "1/3", "2/3", 0.3826], ["W", "6c", 0.1452, 0.339, 0.7137], ["Te", "2a", 0, 0, 0.4549], ["O", "6c", 0.0881, 0.5487, 0.7534], ["O", "6c", 0.1273, 0.248, 0.2033], ["O", "6c", 0.1322, 0.2616, 0.8811], ["O", "6c", 0.1941, 0.3932, 0.5743]], "relaxed_in": "r²SCAN", "starting_structure": "a measured one from the Crystallography Open Database"}, "ground_state": {"method": "r²SCAN", "program": "dft", "energy_above_hull_meV_per_atom": 0, "magnetic_order": "none"}, "notes_on_the_results": {"notes": ["The cheapest pair is Te–W (3.83 Å), whose exchange takes 1.71 eV.", "The mean distance to the atoms that were nearest to each site goes from 1.89 to 1.80 Å with W on Te's site (3 O) and from 1.81 to 2.19 Å with Te on W's site (3 O, which end at 1.98 to 2.57 Å). Those atoms are each site's nearest before the swap, and needn't be so afterwards. The distances that shorten by 0.4 Å or more, to under 3.6 Å, are 1 O–W from 2.89 to 1.70 Å, 1 O–Rb from 3.44 to 3.04 Å, 1 O–Rb from 3.81 to 3.38 Å, 1 O–W from 4.45 to 3.04 Å, 1 O–W from 4.29 to 3.07 Å, 3 O–O from 4.33 to 2.75 Å and 3 more, which may include new bonds. One O atom moves by 2.0 Å.", "The crystal's gap in r²SCAN is 3.22 eV, and the swap leaves 2.0 electrons in it, about 0.6 eV above the valence band. Its empty levels lie down to about 0.1 eV under the conduction band, and further filled levels lie up to about 0.1 eV above the valence band.", "A learned potential (PET-OMat) finds the crystal itself ready to distort, which may be its own error, so DFT started from the undistorted crystal. Other minima weren't looked for, and one may be lower. Also relaxed: Te–W (3.65 Å), 0.81 eV higher; Rb2–Te (4.31 Å), 1.87 eV higher; Rb1–Te (4.26 Å), 2.62 eV higher; Rb2–W (4.55 Å), 2.92 eV higher; Rb2–W (4.36 Å), 3.34 eV higher; Rb1–W (4.35 Å), 3.38 eV higher; Rb2–W (4.05 Å), 3.83 eV higher; Rb1–W (4.64 Å), 4.06 eV higher; Rb1–W (4.07 Å), 4.78 eV higher.", "The remaining notes are on the crystal's structure and ground state.", "The crystal's relaxation moved far from the starting structure.", "The ground state's band edges weren't searched for again with spin–orbit coupling, so its gap with that may be too wide."]}, "run_times": {"this_property": ["The learned potential PET-OMat, relaxations of a supercell with an antisite pair (108 atoms, 10 defect positions): 3.9 min on 16 vCPUs (AMD EPYC).", "r²SCAN relaxation in a fixed cell, 11 runs (108 atoms, 4 k-points): from 78 s (7 steps) to 5.1 min (40 steps) on 16 vCPUs, summing to 35 min.", "r²SCAN single point, 21 runs (108 atoms): from 28 s to 71 s (both of those: 4 k-points, spin-polarised) on 16 vCPUs, summing to 16 min.", "r²SCAN single point, 2 runs (36 atoms): 18 s (12 k-points) and 42 s (48 k-points) on 4 vCPUs (Intel Xeon).", "Together these used 15 vCPU-hours.", "Its runs, timed or not, include those on the perfect crystal."]}}